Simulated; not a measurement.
{"formula": "Li2Se", "space_group": "Fm-3m", "property": "relaxed structure and ground state", "method": {"name": "MS2", "program": "VASP 6.6.1", "in_general": "The crystal is relaxed with density functional theory in VASP, a plane-wave PAW code, using MS2, a meta-GGA functional, with spin. DFT starts from a learned potential's guess (PET-MAD or PET-OMat) where that lies near the starting structure, and from the starting structure too where the guess goes far. A few collinear magnetic orders are tried wherever a moment survives, and the relaxation keeps the starting symmetry unless such an order lowers it. All this is at 0 K, for perfectly ordered crystals, without zero-point energy, spin–orbit coupling, a Hubbard U or long-range dispersion forces. VASP gives the energies, forces and stresses, and our own optimiser moves the atoms and the cell, with the stress corrected for the finite cutoff. In our tests, runs on one structure settled in states up to 0.17 eV per atom apart, and volumes were up to 8% too small."}, "values": {"volume_Å3_per_atom": 17.51, "density_g_per_cm3": 2.94, "formation_energy_eV_per_atom": -1.347, "band_gap_eV": 3.42, "least_direct_gap_eV": 4.21, "magnetic_order": "none"}, "structure": {"cell": {"a": 5.945}, "sites": [["Li", "8c", 0.25, 0.25, 0.25], ["Se", "4a", 0, 0, 0]], "relaxed_in": "MS2", "starting_structure": "a measured one from the Crystallography Open Database", "before_relaxation": {"space_group": "Fm-3m", "cell": {"a": 6.005}, "sites": [["Li", "8c", 0.25, 0.25, 0.25], ["Se", "4a", 0, 0, 0]]}}, "measured": ["Measured at an unlisted temperature: a = 6.005 Å (Zintl et al., Zeitschrift für Elektrochemie und angewandte physikalische Chemie 40, 588, 1934; COD 1011373). Cells that old were often given in kX units, and so may be 0.2% too short. The relaxed volume is 3.0% smaller."], "notes_on_the_results": {"notes": ["Relaxed Li₂Se: space group Fm-3m, 3 atoms in the primitive cell, 17.51 Å³ per atom, 2.94 g/cm³", "Neighbours: Li has 4 Se at 2.57 Å [LiSe₄ tetrahedron]. Se has 8 Li at 2.57 Å [SeLi₈ cube]. The shortest Li–Li distance is 2.97 Å.", "Formation energy: −1.347 eV per atom, from bcc Li (space group Im-3m) and trigonal Se (space group P3_121).", "Magnetism: no moments survive from a start with parallel spins.", "Band gap (MS2): 3.42 eV, indirect, from Γ to X. The least direct gap is 4.21 eV, at Γ."]}, "run_times": {"this_calculation": ["VASP, MS2 single point, 2 runs (3 atoms): 28 s (5×5×5 k-mesh, spin-polarised, light settings) and 39 s (7×7×7 k-mesh) on 4 vCPUs (AMD EPYC).", "The learned potential PET-OMat, finite-difference Hessian to precondition DFT's relaxation (3 atoms): 13 s on 4 vCPUs (AMD EPYC).", "VASP, MS2 relaxation (3 atoms, 5×5×5 k-mesh, 2 steps): 49 s on 4 vCPUs (AMD EPYC).", "VASP, MS2 single point with band energies (3 atoms, 6×6×6 k-mesh, bands at 52 k-points): 88 s on 4 vCPUs (AMD EPYC).", "Together these used 14 vCPU-minutes."]}}